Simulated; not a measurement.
{"formula": "LiCuUS4", "space_group": "Imm2", "property": "effective masses", "method": {"name": "r²SCAN without spin–orbit coupling or phonons, as the bare bands' conductivity masses, averaged over each edge's carriers at 300 K", "program": "The DFT code and BoltzTraP2 26.3.1"}, "notes": ["A carrier's mass is the harmonic mean over directions.", "The distance to the next band is the least at one k-point, among the states within 0.1 eV of the edge.", "The masses are averaged over magnetic domains.", "The moments are held in their order, which a real crystal may have lost at 300 K. Another order, even of nearly the same energy, can halve or double a heavy mass.", "In reality an actinide's 5f bands are much changed by spin–orbit coupling and by correlation, which are left out, so the figures for any edge that is made of them are only a rough guide.", "The remaining notes are on the crystal's structure and ground state.", "A partly filled 5f shell has several states in r²SCAN, and a calculation can end in one that is up to 0.1 eV per atom above the lowest, with another gap and another ranking of the magnetic orders. An order of the 5f electrons can distort a crystal far more here than it really does: in our tests it strained a cubic one by 3.5%.", "The ground state's moments on uranium are the spins alone, without the orbital moments that spin–orbit coupling brings. The real moments on uranium, and their order, may be quite different, or they may vanish.", "r²SCAN puts the filled 5f levels of uranium too high and the empty ones too low, so the real gap may be much wider than r²SCAN's.", "r²SCAN can choose the wrong magnetic order, or give one to a crystal that really has none."], "caution": "Some of these results are doubtful; see the notes after them.", "structure": {"cell": {"a": 7.003, "b": 8.03, "c": 10.357}, "sites": [["Li", "2a", 0, 0, 0], ["Li", "2b", 0, 0.5, 0.4024], ["Cu", "4c", 0.2472, 0, 0.4399], ["U", "4d", 0, 0.2492, 0.7041], ["S", "4c", 0.236, 0, 0.7447], ["S", "4c", 0.2618, 0, 0.1672], ["S", "4d", 0, 0.1928, 0.4526], ["S", "4d", 0, 0.3091, 0.9529]], "relaxed_in": "r²SCAN", "starting_structure": "a calculated one from the Alexandria database"}, "values": {"electron_mass_mₑ": 4.9, "electron_masses_by_direction_mₑ": {"along a": 3.2, "along b": 3.8, "along c": 33}, "electron_density_of_states_mass_mₑ": 5.8, "effective_density_of_conduction_states_at_300_K_per_cm3": 3.5e+20, "distance_to_the_next_conduction_band_of_its_spin_eV": 0.09, "hole_mass_mₑ": 1.5, "hole_masses_by_direction_mₑ": {"along b": 0.98, "along a": 1.8, "along c": 2.5}, "hole_density_of_states_mass_mₑ": 1.9, "effective_density_of_valence_states_at_300_K_per_cm3": 6.4e+19, "distance_to_the_next_valence_band_of_its_spin_eV": 0.17}, "ground_state": {"method": "r²SCAN", "program": "dft", "energy_above_hull_meV_per_atom": 87, "magnetic_order": "antiferromagnetic"}, "notes_on_the_results": {"notes": ["The gap of these bands, 0.31 eV, is well under HSE06's, 1.31, so their edges may be other states than the real ones, or have other shapes.", "The magnetic cell is twice as large as the crystal's primitive cell. That folds the bands, so the next band can be the same one, brought from another wavevector.", "The remaining notes are on the crystal's structure and ground state.", "The crystal's relaxation began in space group Imma with 14 atoms in the primitive cell, and didn't keep that symmetry."], "on_the_method": {"known_error": "We have no test on magnets or on bands as narrow as its electrons', whose masses depend strongly on the functional, and whose real carriers often hop as small polarons."}}, "run_times": {"this_property": ["r²SCAN single point with band energies, 6 runs (28 atoms, 180 k-points, spin-polarised): from 2.7 min (bands at 33 k-points) to 12 min (bands at 320 k-points) on 16 vCPUs (Intel Xeon), summing to 44 min.", "BoltzTraP2, band interpolation and Boltzmann transport (28 atoms, 12 bands, 480 irreducible k-points): 4 s on 4 vCPUs (AMD EPYC).", "Together these used 12 vCPU-hours."]}}